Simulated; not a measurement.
{"formula": "Sc2Ni5As3", "space_group": "Cmc2_1", "property": "Bader charges", "method": {"name": "r²SCAN, with Bader's analysis of the density", "program": "our DFT code", "known_error": "In our tests on over 100 crystals, our DFT code's and VASP's mean charges of an element differed by 0.01 e in the median, and by about 0.3 e at most, in perchlorates, where our DFT code's match a calculation with all the electrons."}, "notes": ["Sites are numbered by element in the order of the structure's list, and are given only where an element's atoms differ by 0.05 e or more.", "A Bader charge is not an oxidation state: in a salt it's usually smaller, and in an alloy it also counts how the atoms share the space.", "Our own script averages the atoms' charges, and gives any maximum of the density on a bond between two like atoms of a non-metal or metalloid to those atoms.", "Electrons between the atoms, as in an electride, count as an atom's unless the density has a maximum there."], "values": {"mean_charges_e": {"Sc": 1.58, "Ni": -0.19, "As": -0.75}, "charges_of_unlike_sites_e": {"Ni1": -0.3, "Ni2": -0.07, "Ni3": -0.3, "Ni4": 0.06, "Ni5": -0.32, "As1": -0.82, "As2": -0.49, "As3": -0.93}, "mean_basin_volumes_Å3": {"Sc": 10.3, "Ni": 12.9, "As": 17.7}}, "structure": {"cell": {"a": 3.918, "b": 22.28, "c": 6.336}, "sites": [["Sc", "4a", 0, 0.0178, 0], ["Sc", "4a", 0, 0.3249, 0.0134], ["Ni", "4a", 0, 0.1064, 0.3213], ["Ni", "4a", 0, 0.2064, 0.8565], ["Ni", "4a", 0, 0.2181, 0.2539], ["Ni", "4a", 0, 0.3768, 0.5126], ["Ni", "4a", 0, 0.4464, 0.1817], ["As", "4a", 0, 0.1094, 0.7163], ["As", "4a", 0, 0.2722, 0.5597], ["As", "4a", 0, 0.4505, 0.7902]], "relaxed_in": "r²SCAN", "starting_structure": "a calculated one from the Alexandria database"}, "ground_state": {"method": "r²SCAN", "program": "our DFT code", "energy_above_hull_meV_per_atom": 79, "magnetic_order": "none"}, "run_times": {"this_property": ["Our DFT code, r²SCAN single point with Bader charges (20 atoms, 360 k-points): 99 s on 16 vCPUs (Intel Xeon)."]}}